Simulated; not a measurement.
{"formula": "FePdAs6", "space_group": "C2/m", "property": "Mössbauer parameters", "of": {"nucleus": "57Fe"}, "method": {"name": "r²SCAN", "program": "dft", "known_error": "In our tests its isomer shifts missed 37 measured ones by 0.07 mm/s on average, and its splittings were typically a quarter off, but far more in FeSi, FeP and FeSe and where d orbitals are nearly degenerate."}, "notes": ["The parameters are for atoms at rest. Velocities are for the γ ray of 14.41 keV. The splitting has the sign of eQVzz, for the excited level's tabulated quadrupole moment Q of +160 mb (Stone, IAEA, INDC(NDS)-0833, 2021).", "The isomer shift is against α-iron, at room temperature, from the density at the nucleus by a straight line that is fitted to the measured shifts of 37 sites.", "Where the asymmetry is near 1, the signs and Vzz's axis say little."], "caution": "The crystal's structure or ground state is in some doubt; see the notes after the results.", "structure": {"cell": {"a": 11.837, "b": 8.388, "c": 8.413, "beta": 134.7}, "sites": [["Fe", "4e", 0.25, 0.25, 0], ["Pd", "4f", 0.25, 0.25, 0.5], ["As", "4i", 0.1423, 0, 0.2852], ["As", "4i", 0.1658, 0, 0.0143], ["As", "8j", 0.0112, 0.352, 0.8579], ["As", "8j", 0.1471, 0.154, 0.6592]], "relaxed_in": "r²SCAN", "starting_structure": "a calculated one from the Alexandria database"}, "values": {"sites": {"Fe": {"isomer_shift_mm_per_s": 0.19, "quadrupole_splitting_mm_per_s": -0.28, "Vzz_1e21_V_per_m2": -1.54, "asymmetry": 0.84, "Vzz_axis": "at 55° to its shortest bond (to As)"}}}, "ground_state": {"method": "r²SCAN", "program": "dft", "energy_above_hull_meV_per_atom": 0, "magnetic_order": "none"}, "notes_on_the_results": {"notes": ["By Löwdin's projections, Fe's d orbitals hold 7.07 electrons, and dxy + dx²−y² − (dxz + dyz)/2 − dz² is −0.09, with z along the axis of Vzz. These counts move charge from anions to cations, so they compare only between sites with like neighbours, and to about 0.03 electron. A positive imbalance makes Vzz more positive, but uneven p orbitals, which aren't counted, often outweigh it.", "The remaining notes are on the crystal's structure and ground state.", "The ground state's bands, in r²SCAN, touch or overlap only slightly, and that functional can close a real gap."]}, "run_times": {"this_property": ["r²SCAN single point with electric field gradients, 2 runs (16 atoms): 20 s (288 k-points) and 42 s (9×9×9 k-mesh) on 16 vCPUs (AMD EPYC).", "r²SCAN single point (16 atoms, 288 k-points): 25 s on 16 vCPUs (AMD EPYC).", "Together these used 23 vCPU-minutes."]}}